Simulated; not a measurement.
{"formula": "SrAcAsSe", "space_group": "R3m", "property": "effective masses", "method": {"name": "r²SCAN+rVV10 without spin–orbit coupling or phonons, as the bare bands' conductivity masses, averaged over each edge's carriers at 300 K", "program": "The DFT code and BoltzTraP2 26.3.1", "known_error": "In our tests against HSE06 with spin–orbit coupling, r²SCAN's mean masses were 8% off for the electrons of 12 semiconductors and 13% off for the holes of nine, which were mostly too light."}, "notes": ["A carrier's mass is the harmonic mean over directions.", "The distance to the next band is the least at one k-point, among the states within 0.1 eV of the edge.", "Spin–orbit coupling on its heavy atoms can change the masses markedly.", "Spin–orbit coupling splits a degenerate valence top, and can make the holes' density-of-states mass lighter.", "Coordinates of k are in the reciprocal axes of the conventional cell.", "The remaining notes are on the crystal's structure and ground state.", "The gap in r²SCAN+rVV10 is typically 20 to 30% too narrow, by our tests."], "values": {"electron_mass_mₑ": 0.36, "electron_masses_by_direction_mₑ": {"in the ab plane": 0.36, "along c": 0.35}, "electron_density_of_states_mass_mₑ": 0.93, "effective_density_of_conduction_states_at_300_K_per_cm3": 2.2e+19, "conduction_bottom_at": "zone-boundary point k = (0, 0.5, 1)", "distance_to_the_next_conduction_band_eV": 2.51, "hole_mass_mₑ": 0.87, "hole_masses_by_direction_mₑ": {"in the ab plane": 0.81, "along c": 1.0}, "hole_density_of_states_mass_mₑ": 1.4, "effective_density_of_valence_states_at_300_K_per_cm3": 4.2e+19, "valence_top_at": "Γ", "distance_to_the_next_valence_band_eV": 0.0}, "structure": {"cell": {"a": 4.505, "c": 21.897}, "sites": [["Sr", "3a", 0, 0, 0], ["Ac", "3a", 0, 0, 0.4929], ["As", "3a", 0, 0, 0.7496], ["Se", "3a", 0, 0, 0.2478]], "relaxed_in": "r²SCAN+rVV10", "starting_structure": "a calculated one from the Alexandria database"}, "ground_state": {"method": "r²SCAN+rVV10", "program": "dft", "energy_above_hull_meV_per_atom": 58, "magnetic_order": "none"}, "notes_on_the_results": {"notes": ["Two bands meet at the valence top, to within 5 meV."]}, "run_times": {"this_property": ["r²SCAN+rVV10 single point with band energies, 4 runs (4 atoms, 108 k-points): from 27 s (bands at 246 k-points) to 54 s (bands at 255 k-points) on 4 vCPUs, summing to 2.9 min.", "r²SCAN+rVV10 single point with band energies, 2 runs (4 atoms, 108 k-points, bands at 320 k-points): 20 to 25 s each on 16 vCPUs (Intel Xeon).", "BoltzTraP2, band interpolation and Boltzmann transport (4 atoms, 4 bands, 767 irreducible k-points): 29 s on 4 vCPUs (AMD EPYC).", "Together these used 25 vCPU-minutes."]}}